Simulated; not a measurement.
{"formula": "Na2Sn(OH)6", "space_group": "R-3", "property": "Seebeck coefficient against doping and temperature", "of": {"carriers": "holes"}, "method": {"name": "Boltzmann equation at a constant relaxation time, on HSE06's bands with spin–orbit coupling, as our own script fitted them to its levels and r²SCAN's", "program": "The DFT code and BoltzTraP2 26.3.1", "known_error": "In our only tests with gaps over 1 eV in r²SCAN, on three oxides and TiCoSb, whose gaps reach 2.2 eV, it fell short of all 14 measured coefficients, typically by a third."}, "notes": ["BoltzTraP2 interpolated the bands from 130 k-points that symmetry leaves distinct, and misses further points near the edges by about 2 meV.", "Each mass is that of one parabolic band with as many holes and the same conductivity or Seebeck coefficient.", "The values without an axis are for grains of all orientations side by side.", "While one sign of carrier conducts, the coefficient depends on how the relaxation time changes with energy, and not on its length. The second set of values has scattering in proportion to the density of states, which in doped crystals missed measurements by more, nearly always falling short, and sometimes had the wrong sign.", "Doping only moves the Fermi level in the static crystal's bands, which is crude at 10²¹ per cm³. Phonon drag and polarons are left out, and whether the crystal can be so doped or so heated isn't calculated.", "The remaining notes are on the crystal's structure and ground state.", "A real form can lie above another if it is made at high pressure or temperature. DFT can also misrank two forms, as r²SCAN puts rutile above anatase, and hcp Co above bcc.", "The gap in r²SCAN+rVV10 is typically 20 to 30% too narrow, by our tests."], "caution": "Some of these results are doubtful; see the notes after them.", "values": {"net_doping_per_cm3": [1e+18, 1e+19, 1e+20, 1e+21], "seebeck_coefficient_microvolt_per_K": {"300 K": [799, 600, 402, 200], "600 K": [836, 638, 439, 239], "900 K": [876, 678, 480, 282]}, "seebeck_coefficient_with_scattering_by_density_of_states_microvolt_per_K": {"300 K": [796, 598, 399, 199], "600 K": [840, 641, 443, 244], "900 K": [877, 678, 480, 282]}, "seebeck_coefficient_by_axis_microvolt_per_K": {"a": {"300 K": [798, 600, 401, 199], "600 K": [833, 635, 436, 236], "900 K": [870, 671, 473, 275]}, "c": {"300 K": [799, 601, 402, 201], "600 K": [846, 648, 449, 250], "900 K": [896, 698, 500, 303]}}, "conductivity_over_relaxation_time_1e18_per_ohm_m_s": {"300 K": [0.0036, 0.036, 0.36, 3.4], "600 K": [0.0025, 0.025, 0.25, 2.3], "900 K": [0.002, 0.02, 0.2, 1.9]}, "conductivity_over_relaxation_time_by_axis_1e18_per_ohm_m_s": {"a": {"300 K": [0.0042, 0.042, 0.42, 4.0], "600 K": [0.0028, 0.028, 0.28, 2.7], "900 K": [0.0022, 0.022, 0.22, 2.1]}, "c": {"300 K": [0.0025, 0.025, 0.25, 2.4], "600 K": [0.0018, 0.018, 0.18, 1.7], "900 K": [0.0015, 0.015, 0.15, 1.5]}}, "fermi_level_below_the_valence_band_top_eV": {"300 K": [-0.2, -0.14, -0.08, -0.01], "600 K": [-0.43, -0.31, -0.19, -0.07], "900 K": [-0.68, -0.5, -0.32, -0.13]}, "conductivity_mass_in_electron_masses": {"300 K": [7.8, 7.8, 7.8, 8.2], "600 K": [11, 11, 11, 12], "900 K": [14, 14, 14, 15]}, "seebeck_mass_in_electron_masses": {"300 K": [11, 11, 11, 9.6], "600 K": [7.1, 7.1, 7.1, 6.7], "900 K": [6.5, 6.5, 6.5, 6.3]}, "highest_power_factor_over_relaxation_time_1e10_W_per_m_K2_s": {"300 K": 14, "600 K": 13, "900 K": 15}, "doping_at_that_power_factor_per_cm3": {"300 K": 1e+21, "600 K": 1e+21, "900 K": 1e+21}, "seebeck_coefficient_at_that_power_factor_microvolt_per_K": {"300 K": 200, "600 K": 239, "900 K": 282}, "gap_of_these_bands_eV": 5.45}, "structure": {"cell": {"a": 5.875, "c": 13.922}, "sites": [["Na", "6c", 0, 0, 0.333], ["Sn", "3a", 0, 0, 0], ["O", "18f", 0.0373, 0.3724, 0.7479], ["H", "18f", 0.0937, 0.7057, 0.519]], "relaxed_in": "r²SCAN+rVV10", "starting_structure": "a calculated one from the Materials Project"}, "ground_state": {"method": "r²SCAN+rVV10", "program": "dft", "energy_above_hull_meV_per_atom": 8, "magnetic_order": "none"}, "notes_on_the_results": {"notes": ["The holes are so heavy that they may hop rather than move in bands, which the calculation assumes.", "The bands are r²SCAN's, corrected by a fit to HSE06's own levels at 54 k-points. Near the edges the fit misses a point that is left out of it by about 4 meV, on average.", "The bands have a gap of 5.45 eV, against a gap of 4.26 eV in r²SCAN with spin–orbit coupling.", "Within 0.3 eV of their top, the valence bands have maxima at the zone-boundary point k = (0, 0.5, 1) (one valley), at Γ (one valley, 0.17 eV lower), at a point near k = (0.17, 0.19, 0.9) (6 valleys, 0.19 eV lower) and at the zone-boundary point k = (0, 0, 1.5) (one valley, 0.26 eV lower). Here k is in the reciprocal axes of the conventional cell. Valleys with a barrier of under 15 meV between them count as one.", "The highest power factor is sought among the dopings of 10¹⁷ to 10²¹ per cm³ that give the coefficient the carriers' own sign, and leave the Fermi level within 0.5 eV of the gap. At 300, 600 and 900 K it is still rising at one of those limits.", "The remaining notes are on the crystal's structure and ground state.", "The crystal's relaxation moved far from the starting structure.", "The crystal lies 8 meV per atom above another structure of this formula, one from OQMD in space group P-3."]}, "run_times": {"this_property": ["r²SCAN single point, 2 runs (15 atoms): 5 s (4×4×4 k-mesh) and 10 s (7×7×7 k-mesh) on 4 vCPUs (AMD EPYC).", "r²SCAN single point with band energies, 2 runs (15 atoms, 4×4×4 k-mesh): 6 s (bands at 25 k-points) and 9 s (bands at 81 k-points) on 4 vCPUs (AMD EPYC).", "r²SCAN+SOC single point with band energies, 5 runs (15 atoms, 4×4×4 k-mesh): from 6 s (bands at 14 k-points) to 13 s (bands at 68 k-points) on 16 vCPUs (Intel Xeon), summing to 41 s.", "Gaussian-process model of a hybrid's correction to the bands, 3 runs: 1 to 2 s each on 4 vCPUs, summing to 5 s.", "HSE06+SOC single point with band energies, 2 runs (15 atoms, 3×3×3 k-mesh, light settings): 53 s (bands at 20 k-points) and 92 s (bands at 28 k-points) on 16 vCPUs (Intel Xeon).", "BoltzTraP2, band interpolation and Boltzmann transport (15 atoms, 9 bands, 130 irreducible k-points): 7 s on 4 vCPUs (AMD EPYC).", "BoltzTraP2, band interpolation and search for valleys (15 atoms, 9 bands, 130 irreducible k-points): 3 s on 4 vCPUs (AMD EPYC).", "Together these used 53 vCPU-minutes."]}}